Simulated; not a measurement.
{"formula": "MgAl10O16", "space_group": "R3m", "property": "electric field gradients and quadrupole couplings", "method": {"name": "r²SCAN", "program": "dft", "known_error": "In our tests on 74 crystals, 83 quadrupole couplings of various elements lay typically 10% from the measured ones, and within 25% four times in five, though small ones can be far off."}, "notes": ["The gradients are for atoms at rest. Vzz is the tensor's principal value of largest size. A coupling is the size of eQVzz/h, for the isotope's tabulated quadrupole moment Q (Stone, IAEA, INDC(NDS)-0833, 2021). A site's number counts its element's sites in the structure's order.", "The remaining notes are on the crystal's structure and ground state.", "The gap in r²SCAN is typically 20 to 30% too narrow, by our tests."], "structure": {"cell": {"a": 5.659, "c": 27.115}, "sites": [["Mg", "3a", 0, 0, 0.0002], ["Al", "3a", 0, 0, 0.1186], ["Al", "3a", 0, 0, 0.3121], ["Al", "3a", 0, 0, 0.5], ["Al", "3a", 0, 0, 0.6207], ["Al", "9b", 0.1613, 0.8387, 0.8894], ["Al", "9b", 0.168, 0.832, 0.3964], ["O", "3a", 0, 0, 0.1873], ["O", "3a", 0, 0, 0.4343], ["O", "3a", 0, 0, 0.6873], ["O", "3a", 0, 0, 0.9275], ["O", "9b", 0.1542, 0.8458, 0.2675], ["O", "9b", 0.1654, 0.8346, 0.7625], ["O", "9b", 0.1659, 0.8341, 0.5236], ["O", "9b", 0.1871, 0.8129, 0.0214]], "relaxed_in": "r²SCAN", "starting_structure": "a calculated one from the Materials Project"}, "values": {"sites": {"Mg": {"Vzz_1e21_V_per_m2": 0.97, "asymmetry": 0.0, "isotope": "25Mg", "quadrupole_coupling_size_MHz": 4.66, "highest_NQR_line_MHz": 1.4}, "Al1": {"Vzz_1e21_V_per_m2": 1.22, "asymmetry": 0.0, "Vzz_axis": "along c (towards a neighbouring O)", "isotope": "27Al", "quadrupole_coupling_size_MHz": 4.31, "highest_NQR_line_MHz": 1.29}, "Al2": {"Vzz_1e21_V_per_m2": -0.28, "asymmetry": 0.0, "Vzz_axis": "along c", "isotope": "27Al", "quadrupole_coupling_size_MHz": 0.993, "highest_NQR_line_MHz": 0.298}, "Al3": {"Vzz_1e21_V_per_m2": -0.112, "asymmetry": 0.0, "Vzz_axis": "along c (towards a neighbouring O)", "isotope": "27Al", "quadrupole_coupling_size_MHz": 0.396, "highest_NQR_line_MHz": 0.119}, "Al4": {"Vzz_1e21_V_per_m2": 0.085, "asymmetry": 0.0, "Vzz_axis": "along c (towards a neighbouring O)", "isotope": "27Al", "quadrupole_coupling_size_MHz": 0.301, "highest_NQR_line_MHz": 0.09}, "Al5": {"Vzz_1e21_V_per_m2": -0.99, "asymmetry": 0.69, "Vzz_axis": "at right angles to c", "isotope": "27Al", "quadrupole_coupling_size_MHz": 3.52, "highest_NQR_line_MHz": 0.979}, "Al6": {"Vzz_1e21_V_per_m2": 2.33, "asymmetry": 0.27, "Vzz_axis": "towards a neighbouring O", "isotope": "27Al", "quadrupole_coupling_size_MHz": 8.24, "highest_NQR_line_MHz": 2.44}, "O1": {"Vzz_1e21_V_per_m2": 2.34, "asymmetry": 0.0, "isotope": "17O", "quadrupole_coupling_size_MHz": 1.45, "highest_NQR_line_MHz": 0.435}, "O2": {"Vzz_1e21_V_per_m2": 1.67, "asymmetry": 0.0, "isotope": "17O", "quadrupole_coupling_size_MHz": 1.03, "highest_NQR_line_MHz": 0.31}, "O3": {"Vzz_1e21_V_per_m2": 3.72, "asymmetry": 0.0, "isotope": "17O", "quadrupole_coupling_size_MHz": 2.31, "highest_NQR_line_MHz": 0.692}, "O4": {"Vzz_1e21_V_per_m2": -0.39, "asymmetry": 0.0, "isotope": "17O", "quadrupole_coupling_size_MHz": 0.242, "highest_NQR_line_MHz": 0.073}, "O5": {"Vzz_1e21_V_per_m2": 3.95, "asymmetry": 0.24, "isotope": "17O", "quadrupole_coupling_size_MHz": 2.45, "highest_NQR_line_MHz": 0.726}, "O6": {"Vzz_1e21_V_per_m2": -6.14, "asymmetry": 0.47, "isotope": "17O", "quadrupole_coupling_size_MHz": 3.8, "highest_NQR_line_MHz": 1.1}, "O7": {"Vzz_1e21_V_per_m2": -5.53, "asymmetry": 0.25, "isotope": "17O", "quadrupole_coupling_size_MHz": 3.42, "highest_NQR_line_MHz": 1.01}, "O8": {"Vzz_1e21_V_per_m2": -1.71, "asymmetry": 0.07, "isotope": "17O", "quadrupole_coupling_size_MHz": 1.06, "highest_NQR_line_MHz": 0.318}}}, "ground_state": {"method": "r²SCAN", "program": "dft", "energy_above_hull_meV_per_atom": 30, "magnetic_order": "none"}, "notes_on_the_results": {"notes": ["By Löwdin's projections, Al1's p orbital along the axis of Vzz holds 0.41 electrons, and the two across it 0.38 each on average; Al5's p orbital along the axis of Vzz holds 0.42 electrons, and the two across it 0.41 each on average; Al6's p orbital along the axis of Vzz holds 0.40 electrons, and the two across it 0.43 each on average. These counts move charge from anions to cations, so they compare only between sites with like neighbours, and to about 0.03 electron. In our tests an imbalance of under 0.2 electron followed the gradient poorly."]}, "run_times": {"this_property": ["r²SCAN single point with electric field gradients (27 atoms, 196 k-points): 6 s on 16 vCPUs (AMD EPYC).", "r²SCAN single point (27 atoms, 196 k-points): 10 s on 16 vCPUs (AMD EPYC).", "Together these used 4.3 vCPU-minutes."]}}